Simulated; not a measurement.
{"formula": "Ag2AuSbS4", "space_group": "Pmn2_1", "property": "band gap under pressure", "method": {"name": "r²SCAN, from cells of slightly less and more volume with the shape and atoms relaxed, at 0 K", "program": "dft", "known_error": "In our tests of r²SCAN on nine mostly stiff crystals without moments, the gap's dE/d ln V was on average 1.0 eV from the measured one and its dE/dP 7 meV per GPa, though a soft crystal's error per GPa can be many times that."}, "notes": ["The slopes leave out spin–orbit coupling, which can change them.", "The remaining notes are on the crystal's structure and ground state.", "r²SCAN puts Cu's and Ag's filled d levels too high, so such a compound's gap is typically 0.6 to 1.1 eV too narrow, and can close."], "caution": "Some of these results are doubtful; see the notes after them.", "values": {"gap_slope_with_pressure_meV_per_GPa": 10.4, "gap_slope_with_log_volume_eV": -0.38, "least_direct_gap_slope_with_log_volume_eV": -1.66, "hydrostatic_bulk_modulus_GPa": 36.8}, "structure": {"cell": {"a": 7.92, "b": 7.281, "c": 6.639}, "sites": [["Ag", "4b", 0.2748, 0.2136, 0], ["Au", "2a", 0, 0.794, -0.0907], ["Sb", "2a", 0, 0.3299, 0.5019], ["S", "2a", 0, 0.3578, 0.8514], ["S", "2a", 0, 0.6056, 0.3158], ["S", "4b", 0.2189, 0.13, 0.3688]], "relaxed_in": "r²SCAN", "starting_structure": "a calculated one from the Alexandria database"}, "ground_state": {"method": "r²SCAN", "program": "dft", "energy_above_hull_meV_per_atom": 85, "band_gap_eV": 0.85, "band_gap_with_spin_orbit_eV": 0.85, "magnetic_order": "none"}, "notes_on_the_results": {"notes": ["With 2% less and more volume (steps of 0.02 in ln V), and the shape and atoms relaxed, the pressure changes by +0.79 and −0.68 GPa, which is a bulk modulus of 36.8 GPa. Each 1% of volume changes a by 0.18%, b by 0.34% and c by 0.48%.", "The r²SCAN gap changes by +7 meV when squeezed and by −8 meV when stretched, so dE/d ln V is −0.38 eV and dE/dP is 10.4 meV per GPa.", "The least direct gap changes by +33 meV when squeezed and by −33 meV when stretched, so its dE/d ln V is −1.66 eV and its dE/dP is 45.1 meV per GPa.", "A slope of under 1 eV in the volume is within the method's error, so even its sign is unsure.", "The remaining notes are on the crystal's structure and ground state.", "The crystal's relaxation moved far from the starting structure."]}, "run_times": {"this_property": ["r²SCAN relaxation in a fixed cell, 8 runs (16 atoms, 120 k-points): from 24 s (5 steps) to 43 s (8 steps) on 16 vCPUs (AMD EPYC), summing to 4.0 min.", "r²SCAN single point with band energies, 3 runs (16 atoms, 72 k-points, bands at 48 k-points): 13 to 23 s each on 16 vCPUs, summing to 49 s.", "Together these used 78 vCPU-minutes."]}}